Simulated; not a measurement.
{"formula": "CaZrGe2O7", "space_group": "C2", "property": "Seebeck coefficient against doping and temperature", "of": {"carriers": "holes"}, "method": {"name": "Boltzmann equation at a constant relaxation time, on HSE06's bands with spin–orbit coupling, as our own script fitted them to its levels and r²SCAN's", "program": "The DFT code and BoltzTraP2 26.3.1", "known_error": "In our only tests with gaps over 1 eV in r²SCAN, on three oxides and TiCoSb, whose gaps reach 2.2 eV, it fell short of all 14 measured coefficients, typically by a third."}, "notes": ["BoltzTraP2 interpolated the bands from 217 k-points that symmetry leaves distinct, and misses further points near the edges by about 1 meV.", "Each mass is that of one parabolic band with as many holes and the same conductivity or Seebeck coefficient.", "The values without an axis are for grains of all orientations side by side. In so low a symmetry the axes are the conductivity's principal ones, which are found anew at each doping and temperature.", "While one sign of carrier conducts, the coefficient depends on how the relaxation time changes with energy, and not on its length. The second set of values has scattering in proportion to the density of states, which in doped crystals missed measurements by more, nearly always falling short, and sometimes had the wrong sign.", "Doping only moves the Fermi level in the static crystal's bands, which is crude at 10²¹ per cm³. Phonon drag and polarons are left out, and whether the crystal can be so doped or so heated isn't calculated.", "The remaining notes are on the crystal's structure and ground state.", "The gap in r²SCAN is typically 20 to 30% too narrow, by our tests."], "caution": "Some of these results are doubtful; see the notes after them.", "structure": {"cell": {"a": 7.001, "b": 8.818, "c": 4.885, "beta": 101.56}, "sites": [["Ca", "2a", 0, 0, 0], ["Zr", "2a", 0, 0.6059, 0], ["Ge", "4c", 0.22, 0.283, 0.4196], ["O", "2b", 0, 0.2141, 0.5], ["O", "4c", 0.1106, 0.7922, 0.2686], ["O", "4c", 0.1903, 0.452, 0.2293], ["O", "4c", 0.2313, 0.6352, 0.7955]], "relaxed_in": "r²SCAN", "starting_structure": "a calculated one from the Open Quantum Materials Database"}, "values": {"net_doping_per_cm3": [1e+18, 1e+19, 1e+20, 1e+21], "seebeck_coefficient_microvolt_per_K": {"300 K": [677, 479, 287, 130], "600 K": [777, 578, 381, 191], "900 K": [820, 622, 424, 228]}, "seebeck_coefficient_with_scattering_by_density_of_states_microvolt_per_K": {"300 K": [597, 399, 205, 45], "600 K": [702, 504, 307, 121], "900 K": [760, 562, 364, 171]}, "seebeck_coefficient_by_axis_microvolt_per_K": {"best conducting": {"300 K": [666, 468, 276, 120], "600 K": [765, 567, 369, 179], "900 K": [806, 608, 409, 212]}, "second": {"300 K": [696, 499, 304, 139], "600 K": [799, 601, 404, 215], "900 K": [854, 656, 458, 264]}, "third": {"300 K": [725, 527, 334, 166], "600 K": [802, 603, 405, 208], "900 K": [835, 636, 438, 240]}}, "conductivity_over_relaxation_time_1e18_per_ohm_m_s": {"300 K": [0.0091, 0.091, 0.88, 6.9], "600 K": [0.0055, 0.055, 0.54, 4.8], "900 K": [0.0038, 0.038, 0.37, 3.4]}, "conductivity_over_relaxation_time_by_axis_1e18_per_ohm_m_s": {"best conducting": {"300 K": [0.02, 0.2, 1.9, 14], "600 K": [0.011, 0.11, 1.1, 9.3], "900 K": [0.0071, 0.071, 0.7, 6.3]}, "second": {"300 K": [0.0042, 0.042, 0.41, 3.4], "600 K": [0.003, 0.03, 0.29, 2.6], "900 K": [0.0023, 0.023, 0.23, 2.2]}, "third": {"300 K": [0.003, 0.03, 0.31, 3.1], "600 K": [0.0025, 0.025, 0.25, 2.4], "900 K": [0.0019, 0.019, 0.19, 1.8]}}, "fermi_level_below_the_valence_band_top_eV": {"300 K": [-0.14, -0.08, -0.02, 0.06], "600 K": [-0.36, -0.24, -0.12, 0.01], "900 K": [-0.59, -0.42, -0.24, -0.05]}, "conductivity_mass_in_electron_masses": {"300 K": [3.1, 3.1, 3.2, 4.1], "600 K": [5.1, 5.1, 5.2, 5.9], "900 K": [7.5, 7.5, 7.6, 8.2]}, "seebeck_mass_in_electron_masses": {"300 K": [4.2, 4.2, 4.3, 5.0], "600 K": [4.5, 4.5, 4.5, 4.4], "900 K": [4.2, 4.2, 4.2, 4.1]}, "highest_power_factor_over_relaxation_time_1e10_W_per_m_K2_s": {"300 K": 12, "600 K": 17, "900 K": 18}, "doping_at_that_power_factor_per_cm3": {"300 K": 9e+20, "600 K": 1e+21, "900 K": 1e+21}, "seebeck_coefficient_at_that_power_factor_microvolt_per_K": {"300 K": 136, "600 K": 191, "900 K": 228}, "gap_of_these_bands_eV": 6.0}, "ground_state": {"method": "r²SCAN", "program": "dft", "energy_above_hull_meV_per_atom": 5, "magnetic_order": "none"}, "notes_on_the_results": {"notes": ["The bands are r²SCAN's, corrected by a fit to HSE06's own levels at 57 k-points. Near the edges the fit misses a point that is left out of it by about 2 meV, on average.", "The bands have a gap of 6.00 eV, against a gap of 4.86 eV in r²SCAN with spin–orbit coupling.", "Within 0.3 eV of their top, the valence bands have maxima at Γ (one valley), at the zone-boundary point k = (0, 0, 0.5) (one valley, 0.24 eV lower) and at a point near k = (0.74, 0.01, −0.37) (2 valleys, 0.25 eV lower). Here k is in the reciprocal axes of the conventional cell. Valleys with a barrier of under 15 meV between them count as one.", "The highest power factor is sought among the dopings of 10¹⁷ to 10²¹ per cm³ that give the coefficient the carriers' own sign, and leave the Fermi level within 0.5 eV of the gap. At 600 and 900 K it is still rising at one of those limits."]}, "run_times": {"this_property": ["r²SCAN+SOC single point with band energies, 5 runs (11 atoms, 75 k-points): from 9 s (bands at 11 k-points) to 31 s (bands at 89 k-points) on 16 vCPUs (AMD EPYC), summing to 88 s.", "Gaussian-process model of a hybrid's correction to the bands, 3 runs: 2 to 3 s each on 4 vCPUs (AMD EPYC), summing to 7 s.", "HSE06+SOC single point with band energies, 2 runs (11 atoms, 24 k-points, light settings): 78 s (bands at 20 k-points) and 93 s (bands at 26 k-points) on 16 vCPUs (AMD EPYC).", "BoltzTraP2, band interpolation and Boltzmann transport (11 atoms, 24 bands, 217 irreducible k-points): 10 s on 4 vCPUs (AMD EPYC).", "BoltzTraP2, band interpolation and search for valleys (11 atoms, 24 bands, 217 irreducible k-points): 3 s on 4 vCPUs (AMD EPYC).", "Together these used 70 vCPU-minutes."]}}